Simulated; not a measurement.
{"formula": "Ba2PbYCu3O7", "space_group": "Cm", "property": "refractive index and optical absorption", "method": {"name": "r²SCAN by independent particles, moved to HSE06's gap, without excitons, local fields, phonons or spin–orbit coupling", "program": "dft", "known_error": "We have no test on magnets, and in our tests on 54 other crystals with direct gaps over 1.2 eV, it missed the refractive index measured below the gap by 3% on average."}, "notes": ["The onsets share the error of HSE06's gap. In our tests on nine magnetic oxides of copper, HSE06's gap was always wider than the measured one, by 1.4 eV on average.", "The remaining notes are on the crystal's structure and ground state.", "r²SCAN can choose the wrong magnetic order, or give one to a crystal that really has none."], "caution": "Some of these results are doubtful; see the notes after them.", "structure": {"cell": {"a": 28.349, "b": 3.844, "c": 3.861, "beta": 97.3}, "sites": [["Ba", "2a", 0, 0, 0], ["Ba", "2a", 0.2599, 0, 0.2423], ["Pb", "2a", 0.4021, 0, 0.3807], ["Y", "2a", 0.1304, 0, 0.1201], ["Cu", "2a", 0.5736, 0, 0.5674], ["Cu", "2a", 0.6878, 0, 0.6737], ["Cu", "2a", 0.8414, 0, 0.8504], ["O", "2a", 0.0797, 0, 0.5728], ["O", "2a", 0.1816, 0, 0.668], ["O", "2a", 0.4793, 0, 0.4823], ["O", "2a", 0.5796, 0, 0.0729], ["O", "2a", 0.6817, 0, 0.1679], ["O", "2a", 0.778, 0, 0.7474], ["O", "2a", 0.9057, 0, -0.0093]], "relaxed_in": "r²SCAN", "starting_structure": "a calculated one from the Materials Project"}, "values": {"refractive_index_at_long_wavelengths": 2.28, "electronic_permittivity": 5.2, "refractive_index_at_589_nm": 2.44, "refractive_index_at_589_nm_by_polarisation": {"perpendicular to the bc plane": 2.15, "along c": 2.56, "along b": 2.57}, "birefringence_at_long_wavelengths": 0.284, "birefringence_at_589_nm": 0.419, "abbe_number": null, "onset_of_direct_absorption_at_1_per_μm_eV": 3.05, "onset_above_band_gap_eV": 0.99, "onset_of_direct_absorption_at_10_per_μm_eV": 3.24, "direct_absorption_at_589_nm_per_μm": 0, "efficiency_of_an_ideal_solar_cell_0.5_μm_thick_by_direct_absorption_percent": 5.0}, "ground_state": {"method": "r²SCAN", "program": "dft", "energy_above_hull_meV_per_atom": 0, "magnetic_order": "antiferromagnetic"}, "notes_on_the_results": {"notes": ["Every transition is moved up by 2.00 eV, which makes the least direct gap 2.34 eV, as in HSE06. The band gap in HSE06 is 2.06 eV, and without phonons nothing is absorbed between the two.", "The transition across r²SCAN's least direct gap is forbidden or nearly so: its Kane energy 2|p|²/m is under 0.01 eV. The first transition at that point whose mean Kane energy is 1 eV or more lies 2.46 eV higher.", "Direct absorption that is under 1 per μm, but can still matter in a thick piece, begins at the least direct gap of 2.34 eV.", "Some polarisation reaches 1 per μm at 3.03 eV, and at 3.39 eV all of them do, a spread of 0.36 eV. The first polarisation lies at 6° from b and the last perpendicular to the bc plane, 89° apart.", "Up to 9 eV, the mean ε₂, smoothed by 0.1 eV, has peaks of 8.1 at 3.4 eV and 6.5 at 5.8 eV.", "The mean index rises by 0.1619 from 656 to 486 nm, for an Abbe number of 8.9, which doesn't count, since the crystal absorbs at or near those wavelengths.", "Sunlight (AM1.5G) offers 13.2 mA/cm² above the band gap of 2.06 eV, of which a film 500 nm thick on a mirror, with no reflection at its front, absorbs 3.2 by direct transitions. With only the radiative loss of a perfect absorber with that gap, a film's efficiency would be 5.0%. That is as uncertain as the absorption near the edge.", "The shift exceeds the gap that it corrects, so the strength of the absorption near the edge is uncertain. Where that absorption is strong, the index is uncertain too, even at long wavelengths. In a magnet one shift for all transitions is crude, and those within an ion's own shell, which colour many such crystals, are missing. If p, d or f levels of Pb form a band edge, spin–orbit coupling mixes them, which can brighten a weak or forbidden transition, though not one that parity forbids, and can shrink the spread between polarisations.", "The remaining notes are on the crystal's structure and ground state.", "The ground state's band edges weren't searched for again with spin–orbit coupling, so its gap with that may be too wide.", "Without a U, the gap in r²SCAN of a compound with moments on an open d shell can be several times too narrow."]}, "run_times": {"this_property": ["HSE06 single point with band energies (28 atoms, 24 k-points, bands at 5 k-points, spin-polarised): 8.3 min on 16 vCPUs (Intel Xeon).", "r²SCAN single point with independent-particle optics (28 atoms, 243 k-points, 262 bands, k·p interpolation between the k-points, spin-polarised): 18 min on 16 vCPUs (Intel Xeon).", "r²SCAN single point with independent-particle optics (28 atoms, 243 k-points, 1 k-point for the optics, 63 empty bands, spin-polarised): 6.9 min on 16 vCPUs (Intel Xeon).", "Together these used 8.9 vCPU-hours."]}}